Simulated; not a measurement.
{"formula": "AgAlGeSe4", "space_group": "I-4", "property": "relaxed structure and formation energy", "method": {"name": "r²SCAN+rVV10", "program": "dft", "known_error": "On compounds with a large volume per atom in our tests, it missed measured formation enthalpies by 0.06 eV per atom and volumes by 1.7% on average. Its competing phases and elements may have used any of our builds. Put on one zero, their energies agreed within 0.13 meV per atom in nine of ten, but about one magnetic run in fifty ended in another state."}, "notes": ["A learned potential took the relaxation's first steps, and DFT finished it. No distortion of lower symmetry was looked for, except any that an order of spins or orbitals brings, so the crystal may be unstable against one.", "The hull is built from a list of measured and predicted phases of these elements, in the same method. Most of those were relaxed by a learned potential and then loosely by DFT, which in a few left the potential's cell as it was.", "In our tests the cohesive energies of 22 transition metals missed by 0.4 eV per atom on average, and a compound carries its elements' errors in proportion.", "The formation energy is relative to fcc Ag, fcc Al, diamond Ge and trigonal Se.", "r²SCAN+rVV10 puts Cu's and Ag's filled d levels too high, so such a compound's gap is typically 0.6 to 1.1 eV too narrow, and can close."], "structure": {"cell": {"a": 5.79, "c": 10.365}, "sites": [["Ag", "2a", 0, 0, 0], ["Al", "2c", 0, 0.5, 0.25], ["Ge", "2b", 0, 0, 0.5], ["Se", "8g", 0.223, 0.2377, 0.6389]], "relaxed_in": "r²SCAN+rVV10", "before_relaxation": {"source": "a calculated one, made by putting other elements into a structure from the Materials Project or the Crystallography Open Database and relaxing it with the learned potential PET-OMat", "space_group": "I-4", "cell": {"a": 5.879, "c": 10.625}, "sites": [["Ag", "2a", 0, 0, 0], ["Al", "2c", 0, 0.5, 0.25], ["Ge", "2b", 0, 0, 0.5], ["Se", "8g", 0.2266, 0.2358, 0.638]]}}, "values": {"formation_energy_eV_per_atom": -0.544, "energy_above_hull_meV_per_atom": 0, "cohesive_energy_eV_per_atom": 3.66, "band_gap_eV": 1.8, "gap_is_direct": false, "least_direct_gap_eV": 1.95, "density_g_per_cm3": 5.0, "volume_Å3_per_atom": 24.82, "magnetic_order": "none", "dimensions_of_bonding": 3, "is_polar": false, "nearest_neighbours_Å": {"Ge–Se": 2.37, "Al–Se": 2.41, "Ag–Se": 2.64}, "neighbours": {"Ag": "4 Se at 2.64 Å [AgSe₄ tetrahedron, angles 107 to 114°]", "Al": "4 Se at 2.41 Å [AlSe₄ tetrahedron, angles 103 to 123°]", "Ge": "4 Se at 2.37 Å [GeSe₄ tetrahedron, angles 105 to 112°]", "Se": "1 Ge at 2.37 Å, 1 Al at 2.41 Å and 1 Ag at 2.64 Å"}, "shortest_distances_of_other_pairs_Å": {"Ag–Al": 3.89, "Al–Ge": 3.89}, "lowest_mixture_of_other_formulas": [{"formula": "AgAlSe2", "space_group": "I-42d", "share_of_atoms": 0.571, "formation_energy_eV_per_atom": -0.712, "structure_is_from": "the Materials Project"}, {"formula": "GeSe2", "space_group": "I-42d", "share_of_atoms": 0.429, "formation_energy_eV_per_atom": -0.301, "structure_is_from": "the Materials Project"}], "energy_above_that_mixture_meV_per_atom": -8}, "measured": ["Measured on AgAlGeSe4 (phase not stated): band gap 2.02 eV.", "Measured on AgAlGeSe4 (phase not stated): optical gap 2.02 eV (298 K)."], "notes_on_the_results": {"notes": ["Through its 4 Se, Ag shares corners with 4 Al and 4 Ge. Through its 4 Se, Al shares corners with 4 Ag and 4 Ge. Through its 4 Se, Ge shares corners with 4 Ag and 4 Al.", "Another structure of this formula, one from Alexandria in space group I-4 too but with its atoms arranged differently, lies 11 meV per atom above the crystal.", "No moments survive from a start with parallel spins.", "The band gap is indirect, from a point near k = (0.04, 0.65, 0) to the zone-boundary point k = (0, 0, 1). The least direct gap lies at Γ. Here k is in the reciprocal axes of the conventional cell."]}, "run_times": {"relaxation_and_ground_state": ["The learned potential PET-MAD, first guess at the structure, which DFT may not use (7 atoms): 11 s on 4 vCPUs (AMD EPYC).", "r²SCAN+rVV10 single point, 2 runs (7 atoms): 14 s (4×4×4 k-mesh, spin-polarised) and 15 s (245 k-points) on 4 vCPUs (AMD EPYC).", "r²SCAN+rVV10 relaxation (7 atoms, 4×4×4 k-mesh, 6 steps): 20 s on 4 vCPUs (AMD EPYC).", "r²SCAN+rVV10 single point with band energies, 2 runs (7 atoms, 4×4×4 k-mesh): 11 s (bands at 16 k-points) and 18 s (bands at 63 k-points) on 4 vCPUs (AMD EPYC).", "Together these used 5.9 vCPU-minutes."]}}